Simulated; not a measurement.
{"formula": "Mg4Ag3Au", "space_group": "R-3m", "property": "Bader charges", "method": {"name": "r²SCAN, with Bader's analysis of the density", "program": "our DFT code", "known_error": "In our tests on over 100 crystals, our DFT code's and VASP's mean charges of an element differed by 0.01 e in the median, and by about 0.3 e at most, in perchlorates, where our DFT code's match a calculation with all the electrons."}, "notes": ["Sites are numbered by element in the order of the structure's list, and are given only where an element's atoms differ by 0.05 e or more.", "A Bader charge is not an oxidation state: in a salt it's usually smaller, and in an alloy it also counts how the atoms share the space.", "Our own script averages the atoms' charges, and gives any maximum of the density on a bond between two like atoms of a non-metal or metalloid to those atoms.", "Electrons between the atoms, as in an electride, count as an atom's unless the density has a maximum there.", "The values leave out spin–orbit coupling."], "values": {"mean_charges_e": {"Mg": 1.57, "Ag": -1.37, "Au": -2.17}, "charges_of_unlike_sites_e": {"Ag1": -1.48, "Ag2": -1.32}, "mean_basin_volumes_Å3": {"Mg": 6.1, "Ag": 28.2, "Au": 33.7}}, "structure": {"cell": {"a": 4.654, "c": 22.827}, "sites": [["Mg", "6c", 0, 0, 0.127], ["Mg", "6c", 0, 0, 0.3769], ["Ag", "3a", 0, 0, 0], ["Ag", "6c", 0, 0, 0.2524], ["Au", "3b", 0, 0, 0.5]], "relaxed_in": "r²SCAN", "starting_structure": "a calculated one from the Alexandria database"}, "ground_state": {"method": "r²SCAN", "program": "our DFT code", "energy_above_hull_meV_per_atom": 1, "magnetic_order": "none"}, "repeats": [{"of": "Bader's analysis", "report": ["The program critic2 divided VASP's r²SCAN density of our DFT code's structure among the atoms by Bader's method.", "Bader charges, in e, as each element's mean: Mg +1.53, Ag −1.34 and Au −2.10.", "Where an element's atoms differ, their charges by site are: Ag1 −1.44 and Ag2 −1.28."]}], "run_times": {"this_property": ["Our DFT code, r²SCAN single point with Bader charges (8 atoms, 784 k-points): 14 s on 4 vCPUs (AMD EPYC)."]}}